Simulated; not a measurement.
{"formula": "Sr4PtO6", "space_group": "R-3c", "property": "orbital make-up of the electronic states", "method": {"name": "r²SCAN, with Löwdin's projections of the states", "program": "our DFT code", "known_error": "In our tests on 61 crystals, our DFT code and VASP agreed within 0.05 eV on a centre and 1 point on a share nine times in ten, but another choice of orbitals often changes a share by 10 to 60% of itself, and typically moves a centre by 0.1 eV, or by 0.3 for an early metal's d and 0.7 for a metal's p."}, "notes": ["Our DFT code projects the states on free atoms' orbitals, made orthogonal by Löwdin's method, and our own script averages over energy, so counts and shares are approximate.", "A shell's centre is the mean energy of the middle 80% of its filled states, over all its element's atoms, and its marks are the means around their 10% and 90% points. Its count includes its share of the bonds, so a formally empty shell has one too.", "What a shell has below the lowest energy that is counted, as in the 2s bands of N, O and F, is left out, so its count can be short.", "Energies are from the valence-band top, and states are counted down to −12 eV. A shell may have gaps between its marks, so its centre is a mean and needn't be a level. Weight in a distant band can pull a mark far out, and the centre too.", "The shares of the highest filled and the lowest empty state are means over any states that are degenerate with them. Those within 0.3 eV can differ, since a flatter band nearby can outweigh that state.", "The rest of the states lies in shells that aren't named, such as most elements' outer s, or in no orbital, as between the atoms. Most metals' empty p shells aren't projected on, so their neighbours' counts and shares take in part of that weight.", "The empty d shell of Sr is projected on for the shares, and not for the counts.", "The d shell of Sr is wide enough to take in part of the neighbours' states, so its weight in the filled states can be too high.", "These states are calculated without spin–orbit coupling, which would split Pt 5d.", "The remaining notes are on the crystal's structure and ground state.", "In our tests on compounds of Rh, Ir, Pd, Pt or Au with oxygen or a halogen, the gap in r²SCAN was typically 30 to 50% narrower than HSE06's, which may itself be too wide."], "structure": {"cell": {"a": 9.748, "c": 11.912}, "sites": [["Sr", "6a", 0, 0, 0.25], ["Sr", "18e", 0.3679, 0, 0.25], ["Pt", "6b", 0, 0, 0], ["O", "36f", 0.0273, 0.1852, 0.4]], "relaxed_in": "r²SCAN", "starting_structure": "a measured one from the Crystallography Open Database"}, "values": {"filled_shells": {"Pt 5d": {"electrons_per_atom": 7.7, "centre_eV": -3.68, "lower_mark_eV": -5.3, "upper_mark_eV": -0.3}, "O 2p": {"electrons_per_atom": 5.2, "centre_eV": -2.38, "lower_mark_eV": -4.9, "upper_mark_eV": -0.8}}, "shares_within_0.3_eV_of_the_valence_band_top_percent": {"O 2p": 58, "Pt 5d": 36, "Sr 4d": 4, "the rest": 3}, "shares_within_0.3_eV_of_the_conduction_band_bottom_percent": {"Pt 5d": 43, "O 2p": 38, "Sr 4d": 10, "the rest": 9}, "shares_of_the_highest_filled_state_percent": {"O 2p": 67, "Pt 5d": 30, "Sr 4d": 1, "the rest": 3}, "shares_of_the_lowest_empty_state_percent": {"Pt 5d": 46, "O 2p": 37, "Sr 4d": 9, "the rest": 9}}, "ground_state": {"method": "r²SCAN", "program": "our DFT code", "energy_above_hull_meV_per_atom": 0, "magnetic_order": "none"}, "run_times": {"this_property": ["Our DFT code, r²SCAN single point with density of states, 2 runs (22 atoms, 4×4×4 k-mesh, 8×8×8 k-mesh for the density of states): 22 to 25 s each on 16 vCPUs.", "Of these, the runs added for the analysis of the shells used 6.7 vCPU-minutes.", "Of these, the runs added for the analysis of the band edges used 5.9 vCPU-minutes."]}}